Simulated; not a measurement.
{"formula": "KSb", "space_group": "P2_1/c", "property": "relaxed structure and ground state", "method": {"name": "rVV10", "program": "VASP 6.6.1", "in_general": "The crystal is relaxed with density functional theory in VASP, a plane-wave PAW code, using rVV10, a nonlocal van der Waals functional, with spin. DFT starts from a learned potential's guess (PET-MAD or PET-OMat) where that lies near the starting structure, and from the starting structure too where the guess goes far. A few collinear magnetic orders are tried wherever a moment survives, and the relaxation keeps the starting symmetry unless such an order lowers it. All this is at 0 K, for perfectly ordered crystals, without zero-point energy, spin–orbit coupling or a Hubbard U. VASP gives the energies, forces and stresses, and our own optimiser moves the atoms and the cell, with the stress corrected for the finite cutoff."}, "values": {"volume_Å3_per_atom": 38.35, "density_g_per_cm3": 3.48, "formation_energy_eV_per_atom": -0.471, "band_gap_eV": 0.62, "least_direct_gap_eV": 0.65, "magnetic_order": "none"}, "structure": {"cell": {"a": 7.209, "b": 7.011, "c": 13.434, "beta": 115.34}, "sites": [["K", "4e", 0.2215, 0.1006, 0.3307], ["K", "4e", 0.2381, 0.6664, 0.5331], ["Sb", "4e", 0.3126, 0.1664, 0.6187], ["Sb", "4e", 0.3182, 0.6007, 0.2885]], "relaxed_in": "rVV10", "starting_structure": "a measured one from the Crystallography Open Database", "before_relaxation": {"space_group": "P2_1/c", "cell": {"a": 7.156, "b": 6.917, "c": 13.355, "beta": 115.17}, "sites": [["K", "4e", 0.2189, 0.101, 0.3318], ["K", "4e", 0.2395, 0.6668, 0.5317], ["Sb", "4e", 0.3191, 0.1662, 0.6231], ["Sb", "4e", 0.3222, 0.6009, 0.2865]]}}, "measured": ["Measured at an unlisted temperature: a = 7.156 Å, b = 6.917 Å, c = 13.355 Å and β = 115.17° (Zeitschrift für Kristallographie 155, 307, 1981; COD 8103558). The relaxed volume is 2.6% larger. In the measured cell, the relaxed fractional coordinates put every atom within 0.06 Å of its measured place."], "notes_on_the_results": {"notes": ["Relaxed KSb: space group P2_1/c, 16 atoms in the primitive cell, 38.35 Å³ per atom, 3.48 g/cm³", "Neighbours: K1 has 6 Sb at 3.52 to 3.67 Å and 2 K at 3.89 and 4.05 Å [1 more Sb at 4.26 Å]. K2 has 6 Sb at 3.59 to 3.79 Å and 3 K (1 at 3.89, 1 at 3.92 and 1 at 4.05 Å) [1 more Sb at 4.40 Å]. Sb1 has 2 Sb at 2.91 and 2.94 Å (109° apart) and 6 K at 3.58 to 3.79 Å [1 more K at 4.40 Å]. Sb2 has 2 Sb at 2.91 and 2.94 Å (113° apart) and 6 K at 3.52 to 3.67 Å [1 more K at 4.26 Å].", "Formation energy: −0.471 eV per atom, from bcc K (space group Im-3m) and rhombohedral Sb (space group R-3m).", "Magnetism: no moments survive from a start with parallel spins.", "Band gap (rVV10): 0.62 eV, indirect, from a point near k = (0.15, 0, 0.3) to a point near k = (0.26, 0, −0.05). At their nearest, the two edges' k-points lie 0.17 Å⁻¹ apart. The least direct gap is 0.65 eV, at a point near k = (0.24, 0, −0.02). Here k is in the reciprocal axes of the conventional cell."]}, "run_times": {"this_calculation": ["VASP, rVV10 single point (16 atoms, 8 k-points, spin-polarised, light settings): 1.9 min on 32 vCPUs (Intel Xeon).", "The learned potential PET-OMat, finite-difference Hessian to precondition DFT's relaxation, 2 runs (16 atoms): 8 to 15 s each on 4 vCPUs (AMD EPYC).", "VASP, rVV10 relaxation, 2 runs (16 atoms): 7.3 min (36 k-points, 3 steps) and 16 min (18 k-points, 7 steps) on 32 vCPUs (AMD EPYC).", "VASP, rVV10 single point with band energies (16 atoms, 36 k-points, bands at 135 k-points): 17 min on 32 vCPUs (AMD EPYC).", "Together these used 22 vCPU-hours."]}}